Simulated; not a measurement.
{"formula": "Pd2PtCu3", "space_group": "Cmmm", "property": "orbital make-up of the electronic states", "method": {"name": "r²SCAN, with Löwdin's projections of the states", "program": "our DFT code", "known_error": "In our tests on 61 crystals, our DFT code and VASP agreed within 0.05 eV on a centre and 1 point on a share nine times in ten, but another choice of orbitals often changes a share by 10 to 60% of itself, and typically moves a centre by 0.1 eV, or by 0.3 for an early metal's d and 0.7 for a metal's p."}, "notes": ["Our DFT code projects the states on free atoms' orbitals, made orthogonal by Löwdin's method, and our own script averages over energy, so counts and shares are approximate.", "A shell's centre is the mean energy of the middle 80% of its filled states, over all its element's atoms, and its marks are the means around their 10% and 90% points. Its count includes its share of the bonds, so a formally empty shell has one too.", "Energies are from the Fermi level, and states are counted down to −12 eV. A shell may have gaps between its marks, so its centre is a mean and needn't be a level. Weight in a distant band can pull a mark far out, and the centre too.", "Densities of states are of both spins, and are converged to about 5%, except beside narrow peaks and in dips. Those at the Fermi level are averaged over about 0.1 eV, so beside a steep edge they take in its tail.", "The rest of the states lies in shells that aren't named, such as most elements' outer s, or in no orbital, as between the atoms. Most metals' empty p shells aren't projected on, so their neighbours' counts and shares take in part of that weight.", "These states are calculated without spin–orbit coupling, which would split Pt 5d."], "structure": {"cell": {"a": 3.93, "b": 11.783, "c": 6.905}, "sites": [["Pd", "2a", 0, 0, 0], ["Pd", "2d", 0, 0, 0.5], ["Pd", "4i", 0, 0.3337, 0], ["Pt", "4j", 0, 0.3332, 0.5], ["Cu", "4l", 0, 0.5, 0.2503], ["Cu", "8n", 0, 0.1666, 0.2494]], "relaxed_in": "r²SCAN", "starting_structure": "a calculated one from the Alexandria database"}, "values": {"filled_shells": {"Pd 4d": {"electrons_per_atom": 9.5, "centre_eV": -2.56, "lower_mark_eV": -4.6, "upper_mark_eV": -0.6}, "Pt 5d": {"electrons_per_atom": 9.2, "centre_eV": -2.92, "lower_mark_eV": -5.2, "upper_mark_eV": -0.5}, "Cu 3d": {"electrons_per_atom": 9.7, "centre_eV": -2.16, "lower_mark_eV": -3.9, "upper_mark_eV": -0.8}}, "states_at_the_fermi_level_per_eV_per_atom": 0.55, "mean_states_per_eV_per_atom_in_ranges_from_the_fermi_level": {"−1.5 to 0 eV": 1.98, "−0.3 to 0 eV": 1.32, "0 to 0.3 eV": 0.42, "0 to 1.5 eV": 0.27}, "shares_at_the_fermi_level_percent": {"Pd 4d": 33, "Cu 3d": 26, "Pt 5d": 20, "the rest": 21}, "states_at_the_fermi_level_per_eV_per_atom_of_its_element": {"Pd 4d": 0.54, "Pt 5d": 0.67, "Cu 3d": 0.29}}, "ground_state": {"method": "r²SCAN", "program": "our DFT code", "energy_above_hull_meV_per_atom": 16, "magnetic_order": "none"}, "notes_on_the_results": {"notes": ["Within 1.5 eV of the Fermi level the density of states, per eV and atom and averaged over about 0.1 eV, is highest (3.11) at −1.25 eV. Within 1.5 eV of the Fermi level it is lowest (0.20) at the upper end of that range."]}, "run_times": {"this_property": ["Our DFT code, r²SCAN single point with density of states (12 atoms, 500 k-points, 3,240-point k-mesh for the density of states): 2.1 min on 16 vCPUs (Intel Xeon)."]}}